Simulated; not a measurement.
{"formula": "Sc8CSe4S3", "space_group": "R-3m", "property": "relaxed structure and formation energy", "method": {"name": "r²SCAN", "program": "dft", "known_error": "On compounds other than oxides and halides in our tests, it missed measured formation enthalpies by 0.06 eV per atom and volumes by 1.6% on average. Its competing phases and elements may have used any of our builds. Put on one zero, their energies agreed within 0.13 meV per atom in nine of ten, but about one magnetic run in fifty ended in another state."}, "notes": ["A learned potential took the relaxation's first steps, and DFT finished it. No distortion of lower symmetry was looked for, except any that an order of spins or orbitals brings, so the crystal may be unstable against one.", "The hull is built from a list of measured and predicted phases of these elements, in the same method. Most of those were relaxed by a learned potential and then loosely by DFT, which in a few left the potential's cell as it was.", "In our tests the cohesive energies of 22 transition metals missed by 0.4 eV per atom on average, and a compound carries its elements' errors in proportion.", "The states at the Fermi level are averaged over about 0.1 eV.", "A label such as Sc1 counts that element's sites, in the structure's order.", "The formation energy is relative to hcp Sc (ferromagnetic in r²SCAN, unlike the real metal; the moments lower that metal by about 40 meV per Sc atom), graphite, trigonal Se and orthorhombic S₈.", "Our list of phases has no other structure of this formula, so none was compared."], "structure": {"cell": {"a": 7.413, "c": 18.566}, "sites": [["Sc", "6c", 0, 0, 0.2585], ["Sc", "18h", 0.1516, 0.8484, 0.0702], ["C", "3a", 0, 0, 0], ["Se", "3b", 0, 0, 0.5], ["Se", "9d", 0.5, 0, 0.5], ["S", "9e", 0.5, 0, 0]], "relaxed_in": "r²SCAN", "before_relaxation": {"source": "a calculated one from the Alexandria database", "space_group": "R-3m", "cell": {"a": 7.426, "c": 18.679}, "sites": [["Sc", "6c", 0, 0, 0.259], ["Sc", "18h", 0.1515, 0.8485, 0.0698], ["C", "3a", 0, 0, 0], ["Se", "3b", 0, 0, 0.5], ["Se", "9d", 0.5, 0, 0.5], ["S", "9e", 0.5, 0, 0]]}}, "values": {"formation_energy_eV_per_atom": -1.854, "energy_above_hull_meV_per_atom": 15, "cohesive_energy_eV_per_atom": 5.53, "band_gap_eV": 0.0, "states_at_fermi_level_per_eV_per_atom": 0.38, "unenhanced_sommerfeld_coefficient_mJ_per_K2_per_mol_of_atoms": 0.89, "density_g_per_cm3": 4.42, "volume_Å3_per_atom": 18.41, "magnetic_order": "none", "dimensions_of_bonding": 3, "is_polar": false, "nearest_neighbours_Å": {"Sc–C": 2.34, "Sc–S": 2.55, "Sc–Se": 2.72}, "neighbours": {"Sc1": "3 S at 2.55 Å, 3 Se at 2.74 Å and 3 Sc at 3.56 Å [ScS₃Se₃ octahedron, angles 85 to 93°]", "Sc2": "1 C at 2.34 Å, 2 S at 2.59 Å, 3 Se (2 at 2.72 and 1 at 2.94 Å) and 5 Sc (2 at 3.25, 2 at 3.37 and 1 at 3.56 Å) [ScCS₂Se₃ octahedron, angles 82 to 97°]", "C": "6 Sc at 2.34 Å", "Se1": "6 Sc at 2.94 Å", "Se2": "6 Sc (4 at 2.72 and 2 at 2.74 Å)", "S": "6 Sc (2 at 2.55 and 4 at 2.59 Å)"}, "lowest_mixture_of_other_formulas": [{"formula": "Sc6CSe3S2", "space_group": "C2/m", "share_of_atoms": 0.75, "formation_energy_eV_per_atom": -1.82, "structure_is_from": "Alexandria"}, {"formula": "Sc2SeS", "space_group": "P6_3/mmc", "share_of_atoms": 0.25, "formation_energy_eV_per_atom": -2.017, "structure_is_by_analogy": true}], "energy_above_that_mixture_meV_per_atom": 15}, "notes_on_the_results": {"notes": ["Through its 3 Se and 3 S, Sc1 shares edges with 12 Sc, and corners with 6 Sc (Sc–S/Se–Sc 180°). Through its 1 C, 3 Se and 2 S, Sc2 shares edges with 12 Sc, and corners with 6 Sc (Sc–C/S/Se–Sc 180°).", "No lower state came from starting with parallel spins."]}, "run_times": {"relaxation_and_ground_state": ["The learned potential PET-MAD, first guess at the structure, which DFT may not use (16 atoms): 12 s on 4 vCPUs (Intel Xeon).", "r²SCAN single point, 4 runs (16 atoms): from 12 s (5×5×5 k-mesh, light settings) to 23 s (5×5×5 k-mesh, spin-polarised, light settings) on 4 vCPUs (AMD EPYC), summing to 67 s.", "r²SCAN single point (16 atoms, 9×9×9 k-mesh): 18 s on 16 vCPUs (Intel Xeon).", "r²SCAN relaxation (16 atoms, 5×5×5 k-mesh, 5 steps): 10 s on 16 vCPUs (AMD EPYC).", "r²SCAN single point with band energies (16 atoms, 196 k-points, bands at 101 k-points): 16 s on 16 vCPUs (AMD EPYC).", "Together these used 17 vCPU-minutes."]}}